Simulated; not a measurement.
{"formula": "Ba4InSi", "space_group": "P-1", "property": "Bader charges", "method": {"name": "r²SCAN, with Bader's analysis of the density", "program": "our DFT code", "known_error": "In our tests on over 100 crystals, our DFT code's and VASP's mean charges of an element differed by 0.01 e in the median, and by about 0.3 e at most, in perchlorates, where our DFT code's match a calculation with all the electrons."}, "notes": ["A Bader charge is not an oxidation state: in a salt it's usually smaller, and in an alloy it also counts how the atoms share the space.", "Our own script averages the atoms' charges, and gives any maximum of the density on a bond between two like atoms of a non-metal or metalloid to those atoms."], "caution": "Some of these results are doubtful; see the notes after them.", "structure": {"cell": {"a": 6.939, "b": 8.805, "c": 9.714, "alpha": 113.29, "beta": 103, "gamma": 96.59}, "sites": [["Ba", "2i", 0.031, 0.2734, 0.463], ["Ba", "2i", 0.0991, 0.2154, 0.8505], ["Ba", "2i", 0.3917, 0.6113, 0.2606], ["Ba", "2i", 0.4327, 0.0836, 0.2103], ["In", "2i", 0.2025, 0.6451, 0.8712], ["Si", "2i", 0.3184, 0.9951, 0.4932]], "relaxed_in": "r²SCAN", "starting_structure": "a calculated one from the Alexandria database"}, "values": {"mean_charges_e": null}, "ground_state": {"method": "r²SCAN", "program": "our DFT code", "energy_above_hull_meV_per_atom": 34, "magnetic_order": "ferrimagnetic"}, "notes_on_the_results": {"notes": ["A run for this analysis departs from the ground state's: a moment differs by 0.16 μB. So one of the two isn't converged, or they are in different states. For that reason its figures, which follow, don't count as the crystal's values.", "Bader charges, in e, as each element's mean: Ba +0.98, In −2.29 and Si −1.64.", "The atoms' regions have mean volumes, in Å³, of: Ba 37.0, In 71.6 and Si 39.0.", "The remaining notes are on the crystal's structure and ground state.", "The crystal's relaxation began in space group C2/c with 12 atoms in the primitive cell, and didn't keep that symmetry.", "DFT often gives a metal weak moments that the real one lacks, so this one's may not be real."]}, "run_times": {"this_property": ["Our DFT code, r²SCAN single point with Bader charges, 2 runs (24 atoms, 80 k-points, spin-polarised): 6.3 to 7.0 min each on 16 vCPUs (AMD EPYC)."]}}